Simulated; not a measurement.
{"formula": "NiPt2", "space_group": "Immm", "property": "electric field gradients and quadrupole couplings", "method": {"name": "r²SCAN", "program": "our DFT code", "known_error": "These runs use our DFT code's usual PAW data, as the ground state did."}, "notes": ["The gradients are for atoms at rest. Vzz is the tensor's principal value of largest size. A coupling is the size of eQVzz/h, for the isotope's tabulated quadrupole moment Q (Stone, IAEA, INDC(NDS)-0833, 2021).", "Spin–orbit coupling is left out, which can move the gradients at and beside Pt. In our tests it moved some heavy elements' by next to nothing, and Bi's in Bi₂Se₃ by over half.", "We haven't compared a gradient at Pt with measurement, so the known error doesn't cover it.", "The gradients are those of the magnetic state, whose order, uneven filling of the orbitals or slight distortion can give a site a gradient or an asymmetry that the structure's symmetry forbids. Where it makes a site's atoms differ, the largest is given. An NQR line leaves out the hyperfine field of that order, which would split it.", "The remaining notes are on the crystal's structure and ground state.", "r²SCAN can give a metal moments that are too large, or that the real one lacks, and can choose the wrong order."], "caution": "Some of these results are doubtful; see the notes after them.", "structure": {"cell": {"a": 2.729, "b": 3.715, "c": 8.269}, "sites": [["Ni", "2a", 0, 0, 0], ["Pt", "4i", 0, 0, 0.3398]], "relaxed_in": "r²SCAN", "starting_structure": "a calculated one from the Alexandria database"}, "values": {"sites": {"Ni": {"Vzz_1e21_V_per_m2": 3.82, "asymmetry": 0.55, "isotope": "61Ni", "quadrupole_coupling_size_MHz": 15.0, "highest_NQR_line_MHz": 7.86}, "Pt": {"Vzz_1e21_V_per_m2": -1.22, "asymmetry": 0.83, "Vzz_axis": "along a (towards a neighbouring Pt)"}}}, "ground_state": {"method": "r²SCAN", "program": "our DFT code", "energy_above_hull_meV_per_atom": 55, "magnetic_order": "ferromagnetic"}, "notes_on_the_results": {"notes": ["At Pt, a coarser mesh of k-points changes the gradient by 9%.", "By Löwdin's projections in our DFT code, Pt's d orbitals hold 8.99 electrons, and dxy + dx²−y² − (dxz + dyz)/2 − dz² is +0.05, with z along the axis of Vzz. These counts move charge from anions to cations, so they compare only between sites with like neighbours, and to about 0.03 electron. A positive imbalance makes Vzz more positive, but uneven p orbitals, which aren't counted, often outweigh it.", "The gradient at Pt is what is left of large parts that cancel.", "The gradient at Ni is less sure than the known error says. In our repeats of gradients over 0.3 × 10²¹ V/m² that passed our other checks, our DFT code's and VASP's sizes differed by over a quarter at 17 of 48 sites of Ni, against 4% of the sites of most other elements.", "At Ni, a coarser mesh of k-points may change the gradient by up to a quarter, or by 0.04 × 10²¹ V/m² where it is small.", "Where the asymmetry is near 1, Vzz's sign and axis say little.", "The remaining notes are on the crystal's structure and ground state.", "The crystal lies 55 meV per atom above another structure of this formula, one from Alexandria in space group I4/mmm."]}, "run_times": {"this_property": ["Our DFT code, r²SCAN single point with electric field gradients (3 atoms, 24,000 k-points, spin-polarised): 2.5 min on 16 vCPUs (Intel Xeon).", "Our DFT code, r²SCAN single point with electric field gradients on a coarser k-mesh as a check (3 atoms, 9,000 k-points, spin-polarised): 1.8 min on 4 vCPUs (Intel Xeon).", "Our DFT code, r²SCAN single point (3 atoms, 6,400 k-points, spin-polarised): 42 s on 16 vCPUs (AMD EPYC).", "Together these used 59 vCPU-minutes."]}}